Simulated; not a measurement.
{"formula": "La3PtGe2", "space_group": "Pnma", "property": "magnetic ground state among collinear orders", "method": {"name": "r²SCAN", "program": "dft", "known_error": "On metals with no moment on V to Ni or in an f shell in our tests, it told rightly whether a magnet has a net moment or is an antiferromagnet in 4 of 7, gave moments to 7 of 18 that have no magnetic order, and made weak magnets' moments several times too large. Its competing phases and elements may have used any of our builds. Put on one zero, their energies agreed within 0.13 meV per atom in nine of ten, but about one magnetic run in fifty ended in another state."}, "notes": ["The moments are spins alone, and a site's is that within a sphere whose radius is about 0.4 of its atom's shortest bond.", "A label such as La1 counts that element's sites, in the structure's order.", "The values with spin–orbit coupling rest on a further run, with no atom moved and the spins started along c. All the others leave it out.", "The polarisation is averaged over about 0.1 eV."], "caution": "Some of these results are doubtful; see the notes after them.", "values": {"magnetic_order": "ferromagnetic", "kind_of_order_is_decided_in_this_method": false, "net_moment_μB_per_formula_unit": 0.91, "magnetisation_T": 0.065, "site_moments_μB": {"La1": 0.08, "La2": 0.1, "La3": 0.09}, "spin_polarisation_at_fermi_level_percent": 52, "with_spin_orbit": {"net_spin_moment_μB_per_formula_unit": 0.89}, "without_it_on_the_same_k_points": {"net_spin_moment_μB_per_formula_unit": 0.91}, "list_of_orders": [{"order": "parallel spins", "energy_meV_per_magnetic_atom": 0}, {"order": "no moments", "energy_meV_per_magnetic_atom": 17.6}]}, "structure": {"cell": {"a": 12.168, "b": 4.466, "c": 12.141}, "sites": [["La", "4c", 0.0598, 0.25, 0.1296], ["La", "4c", 0.2178, 0.25, 0.8087], ["La", "4c", 0.3817, 0.25, 0.0553], ["Pt", "4c", 0.1256, 0.25, 0.3715], ["Ge", "4c", 0.307, 0.25, 0.4984], ["Ge", "4c", 0.4813, 0.25, 0.8088]], "relaxed_in": "r²SCAN", "starting_structure": "a calculated one from the Alexandria database"}, "ground_state": {"method": "r²SCAN", "program": "dft", "energy_above_hull_meV_per_atom": 27}, "notes_on_the_results": {"notes": ["By their coarse meshes of k-points, the list's energies can be several meV off.", "The magnetic order is undecided, since a rougher run with opposed spins, which are slight within the atomic spheres, ended near or below parallel spins and wasn't followed up. The values are for the lowest of the other states. DFT often gives a metal weak moments that the real one lacks, so this one's may not be real.", "No state is clearly lower than this one, of those found from ten collinear starts. The list's distances and energies, per La, are from rougher runs with fewer k-points, on the structure relaxed from parallel spins. With the two compared states relaxed and with the full k-points, the best other state lies 14.9 meV per La higher. Most of the moment lies outside the spheres of the atoms that count as magnetic, so these energies aren't couplings between those atoms' spins. One rougher run, whose opposed spins are slight within the atomic spheres, ended 0.3 meV per La below parallel spins, and isn't counted among the other states. So parallel spins may lead by less or not at all."]}}